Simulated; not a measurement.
{"fragment": "(CH3)3CN", "formula": "C4H9N", "face": "W(110)", "about": "Part of a network of reactions for the thermal atomic layer deposition of W on itself. The slab was cut from the crystal at rev-vdW-DF2's lattice (a = 3.172 Å), and is 6.7 Å thick, with its lowest 50% of atoms held. In rev-vdW-DF2's tests of this slab with Cl, CO and an adatom, a finer k-mesh than the energies' moved an energy of adsorption by up to 0.04 eV (2.1%), a wider cell (where the site was the same) by 0.010 eV (0.5%), and more held layers by 0.02 eV (0.8%), where the percentages are of those energies' mean size.", "method": "Plane-wave PAW DFT. rev-vdW-DF2 made the structures and vibrations, from starts that learned potentials proposed, and r²SCAN+rVV10, optB88-vdW and RPBE are single points on those structures. optB88-vdW is close kin to rev-vdW-DF2, so their agreement shows little, and RPBE has no dispersion, so it binds large fragments too weakly. A star marks what is adsorbed. Each fragment is alone in its cell on a clean face, where a film that grows is crowded and rough. Energies are electronic, with no zero-point energy unless they say so. The slab is W64, with its lowest 32 atoms held, in a cell of 1.14 nm² by 25 Å, with a dipole correction. Its k-mesh is 3×3 for structures and 3×3 for energies, which are extrapolated from a Gaussian smearing of 0.2 eV. Each energy had a search for lower electronic states. rev-vdW-DF2's also tested for a magnet, and the other methods have spin only where it found one. Free molecules and solids were relaxed in rev-vdW-DF2 too, in cells and meshes of their own, and each method has one cutoff for them and the slab. Atoms count as bonded within 1.22 times the sum of their covalent radii plus 0.1 Å, and hollows of different stacking aren't told apart. Wavenumbers are with the slab held still, so by the reduced mass the stretch of a bond to one of its atoms is too low, by up to about half where that atom is much the lighter.", "search": "The learned potential PET-MAD relaxed 112 starts, which were made by docking it at random sites. It then tried 96 changes to the lowest. Another learned potential relaxed 144 more starts. DFT relaxed 3 of the proposed structures.", "known_errors": ["Against 9 binding energies of H, O and small molecules on Ru, Rh and Ir, derived from measurements, the mean absolute error was 0.33 eV (29% of the mean size) in rev-vdW-DF2, 0.49 (43%) in r²SCAN+rVV10, 0.33 (29%) in optB88-vdW and 0.29 (25%) in RPBE. In rev-vdW-DF2, all of them were too strong. RPBE's error is mostly that of NH₃ and two alkanes, which it binds too weakly or not at all. In rev-vdW-DF2, 7 differences between them of over 0.2 eV (0.61 on average) were 25% off, and 100% had the right sign. So rev-vdW-DF2 missed our pass mark (0.2 eV and 25%, with differences under 50% off and 85% right in sign). Trends between faces are barely tested. No measured case had a halogen, a precursor or a large ligand, or was on Mo or a compound.", "A random 75 early fragments were searched again, about three times as hard and from another seed. In rev-vdW-DF2 that found a state over 0.1 eV lower (3% of a mean formation energy) in 6 of them, by at most 0.8 eV. The larger ones among them had had about 50 to 65 starts on PET-MAD, where later ones have 112."], "first_starts_that_became_something_else_on_PET-MAD": {"CH3C(CH3)NCH3*": 13}, "formation_energy_eV": {"reaction": "4 CH4(g) + NH3(g) → (CH3)3CN* + 5 H2(g)", "rev-vdW-DF2": 0.54, "r²SCAN+rVV10": 0.69, "optB88-vdW": 0.48, "RPBE": 2.4, "range": "1.92 eV, 187% of their mean size (0.21 eV without RPBE)", "signs": "agree"}, "in_rev-vdW-DF2": {"bonded": "N to 3 W", "bonds_to_the_slab_Å": {"N14–W(s)": [2.12, 2.12, 2.13]}, "own_bonds_Å": {"C1–C5": 1.53, "C5–C6": 1.53, "C5–C10": 1.53, "C5–N14": 1.51}, "bader_charge_e": -0.96, "bader_charges_e": {"C1": 0.0, "C5": 0.32, "C6": 0.01, "C10": 0.01, "N14": -1.27}, "work_function_eV": {"clean": 5.02, "with_it": 4.43}, "d_band_centre_of_the_bonded_atoms_when_clean_eV": 0.0, "largest_move_of_a_slab_atom_Å": 0.09, "wavenumbers_cm-1": "30 68 85 200 214 220 238 289 297 357 366 488 497 509 765 882 899 900 930 1006 1010 1142 1203 1205 1335 1342 1369 1412 1415 1416 1436 1438 1447 2884 2915 2918 2965 2982 2984 3002 3003 3010", "structure_Å": "C1 0.00 0.00 3.25; H2 0.04 -0.13 4.34; H3 0.85 0.62 2.94; H4 0.11 -1.00 2.79; C5 -1.33 0.64 2.83; C6 -1.43 2.06 3.39; H7 -1.38 2.04 4.49; H8 -0.60 2.69 3.02; H9 -2.37 2.54 3.10; C10 -2.50 -0.21 3.36; H11 -2.44 -1.24 2.97; H12 -3.46 0.22 3.05; H13 -2.47 -0.25 4.45; N14 -1.40 0.70 1.33; W(s) -2.78 1.66 0.04; W(s) -1.82 -0.95 0.05; W(s) 0.01 1.64 0.05"}, "run_times": ["a search for a fragment's poses with the learned potential PET-MAD (78 atoms): 630 s on 16 vCPUs (Intel Xeon).", "relaxations with a learned potential, and not DFT (78 atoms): 19 s on one shared H100.", "rev-vdW-DF2 relaxation of a slab, 4 runs (64 to 78 atoms): 78 to 1,278 s each on 16 vCPUs (AMD EPYC, Intel Xeon).", "rev-vdW-DF2 single point on a slab, with a search for lower electronic states, 3 runs (64 to 78 atoms): 122 to 451 s each on 16 vCPUs (AMD EPYC, Intel Xeon).", "r²SCAN+rVV10 single point on a slab, with a search for lower electronic states, 2 runs (64 to 78 atoms): 151 to 179 s each on 16 vCPUs (AMD EPYC).", "optB88-vdW single point on a slab, with a search for lower electronic states, 2 runs (64 to 78 atoms): 45 to 179 s each on 16 vCPUs (AMD EPYC).", "RPBE single point on a slab, with a search for lower electronic states, 2 runs (64 to 78 atoms): 29 to 89 s each on 16 vCPUs (AMD EPYC).", "rev-vdW-DF2 force constants of an adsorbate by finite differences in the DFT code, 3 runs (78 atoms): 707 to 2,594 s each on 16 vCPUs (AMD EPYC, Intel Xeon)."]}